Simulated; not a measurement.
{"formula": "K2Cr2TiS6", "space_group": "C2/m", "property": "band gap", "method": {"name": "HSE06, without phonons or spin–orbit coupling", "program": "dft", "known_error": "In our tests on 44 magnetic insulators of 3d metals, HSE06 missed the measured gap, mostly an edge of absorption, by 0.7 eV on average, and was usually too wide."}, "notes": ["Whether the gap is direct is judged in the zone of the magnetic cell, which is twice as large as the crystal's primitive cell and folds its bands.", "HSE06 can open a false gap in a magnetic chalcogenide, pnictide or intermetallic compound of V, Cr, Fe, Co or Ni that is really a metal, or make a real gap far too wide: in one of our tests three times the measured one.", "The remaining notes are on the crystal's structure and ground state.", "r²SCAN can choose the wrong magnetic order, or give one to a crystal that really has none."], "caution": "The crystal's structure or ground state is in some doubt; see the notes after the results.", "structure": {"cell": {"a": 6.09, "b": 10.589, "c": 7.702, "beta": 105.32}, "sites": [["K", "4g", 0, 0.1654, 0], ["Cr", "4h", 0, 0.3321, 0.5], ["Ti", "2c", 0, 0, 0.5], ["S", "4i", 0.278, 0, 0.321], ["S", "8j", 0.2284, 0.1668, 0.6802]], "relaxed_in": "r²SCAN", "starting_structure": "a calculated one from the Alexandria database"}, "values": {"band_gap_eV": 1.87, "gap_type": "direct", "least_direct_gap_eV": 1.87}, "ground_state": {"method": "r²SCAN", "program": "dft", "energy_above_hull_meV_per_atom": 0, "band_gap_eV": 1.21, "magnetic_order": "antiferromagnetic", "kind_of_order_is_decided_in_this_method": false}, "notes_on_the_results": {"notes": ["The remaining notes are on the crystal's structure and ground state.", "In its magnetic order, a distortion shifts atoms by up to 0.01 Å, which is averaged out in the structure that is given."]}, "run_times": {"this_property": ["HSE06 single point with band energies (22 atoms, 18 k-points, bands at 7 k-points, spin-polarised): 1.7 min on 16 vCPUs (Intel Xeon)."]}}